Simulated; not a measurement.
{"formula": "SrZn(OH)4·H2O", "space_group": "P-1", "property": "Seebeck coefficient against doping and temperature", "of": {"carriers": "electrons"}, "method": {"name": "Boltzmann equation at a constant relaxation time, on r²SCAN's bands with spin–orbit coupling", "program": "The DFT code and BoltzTraP2 26.3.1", "known_error": "In our only tests with gaps over 1 eV in r²SCAN, on three oxides and TiCoSb, whose gaps reach 2.2 eV, it fell short of all 14 measured coefficients, typically by a third."}, "notes": ["BoltzTraP2 interpolated the bands from 273 k-points that symmetry leaves distinct, and misses further points near the edges by about 1 meV.", "Each mass is that of one parabolic band with as many electrons and the same conductivity or Seebeck coefficient.", "The values without an axis are for grains of all orientations side by side. In so low a symmetry the axes are the conductivity's principal ones, which are found anew at each doping and temperature.", "While one sign of carrier conducts, the coefficient depends on how the relaxation time changes with energy, and not on its length. The second set of values has scattering in proportion to the density of states, which in doped crystals missed measurements by more, nearly always falling short, and sometimes had the wrong sign.", "The highest power factor is sought among the dopings of 10¹⁷ to 10²¹ per cm³ that give the coefficient the carriers' own sign, and leave the Fermi level within 0.5 eV of the gap.", "Doping only moves the Fermi level in the static crystal's bands, which is crude at 10²¹ per cm³. Phonon drag and polarons are left out, and whether the crystal can be so doped or so heated isn't calculated.", "The remaining notes are on the crystal's structure and ground state.", "The gap in r²SCAN is typically 20 to 30% too narrow, by our tests."], "caution": "Some of these results are doubtful; see the notes after them.", "structure": {"cell": {"a": 6.166, "b": 6.324, "c": 7.764, "alpha": 74.98, "beta": 65.69, "gamma": 71.86}, "sites": [["Sr", "2i", 0.058, 0.4071, 0.2523], ["Zn", "2i", 0.4049, 0.7608, 0.23], ["O", "2i", 0.1771, 0.7861, 0.106], ["O", "2i", 0.1829, 0.8961, 0.7098], ["O", "2i", 0.247, 0.3256, 0.9091], ["O", "2i", 0.2805, 0.5144, 0.4307], ["O", "2i", 0.3341, 0.0324, 0.3393], ["H", "2i", 0.0511, 0.017, 0.7782], ["H", "2i", 0.1813, 0.1985, 0.9255], ["H", "2i", 0.236, 0.8129, 0.9682], ["H", "2i", 0.234, 0.9575, 0.5692], ["H", "2i", 0.4194, 0.3987, 0.4448], ["H", "2i", 0.49, 0.0598, 0.3182]], "relaxed_in": "r²SCAN", "starting_structure": "a calculated one from the Materials Project"}, "values": {"net_doping_per_cm3": [1e+18, 1e+19, 1e+20, 1e+21], "seebeck_coefficient_microvolt_per_K": {"300 K": [-395, -205, -64, null], "600 K": [-485, -290, -118, null], "900 K": [-539, -342, -159, null]}, "seebeck_coefficient_with_scattering_by_density_of_states_microvolt_per_K": {"300 K": [-346, -163, -41, null], "600 K": [-436, -243, -83, null], "900 K": [-489, -293, -117, null]}, "seebeck_coefficient_by_axis_microvolt_per_K": {"best conducting": {"300 K": [-395, -205, -64, null], "600 K": [-485, -290, -118, null], "900 K": [-539, -342, -159, null]}, "second": {"300 K": [-395, -205, -64, null], "600 K": [-485, -290, -118, null], "900 K": [-538, -342, -159, null]}, "third": {"300 K": [-395, -205, -64, null], "600 K": [-485, -290, -118, null], "900 K": [-539, -342, -160, null]}}, "conductivity_over_relaxation_time_1e18_per_ohm_m_s": {"300 K": [0.06, 0.59, 5.7, null], "600 K": [0.058, 0.58, 5.6, null], "900 K": [0.057, 0.56, 5.5, null]}, "conductivity_over_relaxation_time_by_axis_1e18_per_ohm_m_s": {"best conducting": {"300 K": [0.061, 0.61, 5.8, null], "600 K": [0.06, 0.59, 5.8, null], "900 K": [0.058, 0.58, 5.6, null]}, "second": {"300 K": [0.059, 0.59, 5.6, null], "600 K": [0.058, 0.57, 5.6, null], "900 K": [0.056, 0.56, 5.5, null]}, "third": {"300 K": [0.059, 0.58, 5.6, null], "600 K": [0.057, 0.57, 5.5, null], "900 K": [0.056, 0.56, 5.4, null]}}, "fermi_level_above_the_conduction_band_bottom_eV": {"300 K": [-0.05, 0.02, 0.16, null], "600 K": [-0.16, -0.04, 0.15, null], "900 K": [-0.29, -0.11, 0.12, null]}, "conductivity_mass_in_electron_masses": {"300 K": [0.47, 0.47, 0.49, null], "600 K": [0.48, 0.49, 0.5, null], "900 K": [0.5, 0.5, 0.51, null]}, "seebeck_mass_in_electron_masses": {"300 K": [0.46, 0.47, 0.47, null], "600 K": [0.47, 0.47, 0.48, null], "900 K": [0.47, 0.47, 0.48, null]}, "highest_power_factor_over_relaxation_time_1e10_W_per_m_K2_s": {"300 K": 2.8, "600 K": 7.9, "900 K": 14}, "doping_at_that_power_factor_per_cm3": {"300 K": 3e+19, "600 K": 8e+19, "900 K": 1e+20}, "seebeck_coefficient_at_that_power_factor_microvolt_per_K": {"300 K": -131, "600 K": -132, "900 K": -134}, "gap_of_these_bands_eV": 4.21}, "ground_state": {"method": "r²SCAN", "program": "dft", "energy_above_hull_meV_per_atom": 0, "magnetic_order": "none"}, "notes_on_the_results": {"notes": ["The bands have a gap of 4.21 eV, against a gap of 4.21 eV without spin–orbit coupling.", "Within 0.3 eV of their bottom, the conduction bands have minima at Γ (one valley).", "A null Seebeck coefficient at one doping is where the Fermi level would lie over 0.5 eV beyond the gap, which wasn't calculated."]}, "run_times": {"this_property": ["r²SCAN+SOC single point with band energies, 3 runs (26 atoms, 48 k-points): from 23 s (bands at 71 k-points) to 61 s (bands at 160 k-points) on 16 vCPUs (AMD EPYC), summing to 1.9 min.", "BoltzTraP2, band interpolation and Boltzmann transport (26 atoms, 12 bands, 273 irreducible k-points): 8 s on 4 vCPUs (AMD EPYC).", "BoltzTraP2, band interpolation and search for valleys (26 atoms, 12 bands, 273 irreducible k-points): 4 s on 4 vCPUs (AMD EPYC).", "Together these used 31 vCPU-minutes."]}}